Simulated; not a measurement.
{"series": "Ag adatoms on Ni(111), under strain", "what_changes": "the biaxial strain", "about": "These values are gathered from the members' own records, and the series may have further members that aren't given here. A pair of members is compared in the methods that have both. The methods disagree on it if two put it in opposite orders, each by more than any stated margin, and it's otherwise too close to tell if one is within that margin. Signs are counted likewise. A percentage is null where the mean size is within the margin. Agreement between methods doesn't show that they're right.", "quantities": [{"quantity": "barrier for hopping, in the easiest direction, in eV", "methods_and_checks": [{"for": ["3% of biaxial compression", "1.5% of biaxial compression", "1.5% of biaxial tension", "3% of biaxial tension"], "about": "Plane-wave PAW in the DFT code. Sites and paths were searched on a learned potential that was corrected to each member's first method, and were converged in every semilocal one, while any hybrid's values are single points. A barrier for hopping is the highest saddle on the lowest route that was found from the adatom's lowest site to a copy of it, less that site's energy. On flat faces, mostly of metals, r²SCAN+rVV10's barriers have a median error of 26% against 87 measurements, which misses our mark of 20%. No strained, capped, alloyed or partly covered metal was among them."}, {"for": ["no strain"], "about": "Plane-wave PAW in the DFT code. Sites and paths were searched on a learned potential that was corrected to each member's first method, and were converged in every semilocal one, while any hybrid's values are single points. A barrier for hopping is the highest saddle on the lowest route that was found from the adatom's lowest site to a copy of it, less that site's energy. On flat faces, mostly of metals, r²SCAN+rVV10's barriers have a median error of 26% against 87 measurements, which misses our mark of 20%."}], "members": [{"member": "3% of biaxial compression", "RPBE": 0.032, "r²SCAN+rVV10": 0.042}, {"member": "1.5% of biaxial compression", "RPBE": 0.038, "r²SCAN+rVV10": 0.049}, {"member": "no strain", "RPBE": 0.043, "r²SCAN+rVV10": 0.057}, {"member": "1.5% of biaxial tension", "RPBE": 0.047, "r²SCAN+rVV10": 0.063}, {"member": "3% of biaxial tension", "RPBE": 0.051, "r²SCAN+rVV10": 0.07}], "agreement": {"margin": 0.02, "r²SCAN+rVV10 against RPBE": {"on_each_member's_sign": {"agree": 5, "disagree": 0}, "on_each_pair's_order": {"agree": 0, "disagree": 0, "too_close_to_tell": 10}, "mean_difference": 0.014, "mean_absolute_difference_as_percent_of_the_mean_size": 33.2, "mean_absolute_difference_in_changes_between_members_as_percent_of_their_mean_size": null}}}, {"quantity": "adsorption energy, in eV", "methods_and_checks": ["Plane-wave PAW in the DFT code. Sites and paths were searched on a learned potential that was corrected to each member's first method, and were converged in every semilocal one, while any hybrid's values are single points. An adsorption energy is from the clean slab and the free atom, and is negative where the atom binds. Against 26 measured adsorption energies of metal atoms, nearly all on metals, r²SCAN+rVV10's median error is 26% (0.53 eV; always guessing the measured median gives 15%), and it binds too strongly in 21. That misses our mark of 10%."], "members": [{"member": "3% of biaxial compression", "RPBE": -1.964, "r²SCAN+rVV10": -2.773}, {"member": "1.5% of biaxial compression", "RPBE": -1.967, "r²SCAN+rVV10": -2.797}, {"member": "no strain", "RPBE": -1.971, "r²SCAN+rVV10": -2.819}, {"member": "1.5% of biaxial tension", "RPBE": -1.98, "r²SCAN+rVV10": -2.824}, {"member": "3% of biaxial tension", "RPBE": -1.988, "r²SCAN+rVV10": -2.808}], "agreement": {"margin": 0.02, "r²SCAN+rVV10 against RPBE": {"on_each_member's_sign": {"agree": 5, "disagree": 0}, "on_each_pair's_order": {"agree": 1, "disagree": 0, "too_close_to_tell": 9}, "mean_difference": -0.83, "mean_absolute_difference_as_percent_of_the_mean_size": 42.1, "mean_absolute_difference_in_changes_between_members_as_percent_of_their_mean_size": null}}}]}